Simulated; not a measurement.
{"formula": "K3La3ZrSe8", "space_group": "R-3m", "property": "spin–orbit splittings at the band edges", "method": {"name": "r²SCAN with spin–orbit coupling", "program": "dft", "known_error": "In our tests on 11 semiconductors with no atom heavier than tellurium, r²SCAN's split-off energies were typically 5% under the measured ones (in Carrier and Wei, arXiv:cond-mat/0403409), while its gaps are usually too narrow, and its spin splittings have had only one test against measurement (Sakano et al., arXiv:1205.3005)."}, "notes": ["The bands, and so the gap, were made self-consistent with spin–orbit coupling, with no atom moved.", "The crystal has an inversion, which with time reversal keeps every level twofold, so no band's spins are split.", "The remaining notes are on the crystal's structure and ground state.", "The gap in r²SCAN+rVV10 is typically 20 to 30% too narrow, by our tests."], "caution": "Some of these results are doubtful; see the notes after them.", "values": {"r²SCAN_gap_without_the_coupling_eV": 2.05, "r²SCAN_gap_with_the_coupling_eV": 1.92, "valence_top_at": "Γ", "conduction_bottom_at": "Γ", "valence_spin_splitting_meV": 0, "valence_spin_splitting_coefficient_α_eV_Å": 0, "conduction_spin_splitting_meV": 0, "conduction_spin_splitting_coefficient_α_eV_Å": 0}, "structure": {"cell": {"a": 8.589, "c": 22.922}, "sites": [["K", "9d", 0.5, 0, 0.5], ["La", "9e", 0.5, 0, 0], ["Zr", "3a", 0, 0, 0], ["Se", "6c", 0, 0, 0.2607], ["Se", "18h", 0.1525, 0.8475, 0.0672]], "relaxed_in": "r²SCAN+rVV10", "starting_structure": "a calculated one from the Alexandria database"}, "ground_state": {"method": "r²SCAN+rVV10", "program": "dft", "energy_above_hull_meV_per_atom": 31, "magnetic_order": "none"}, "notes_on_the_results": {"notes": ["Without the coupling, the valence edge at Γ has three levels within 209 meV. With it, the second pair of levels there lies 136 meV lower than the first, and the third 399 meV lower. The closest fit to one threefold level has a split-off energy of 277 meV. That doesn't count as a value, since without the coupling another level lies only 134 meV beyond them, and may be among those pairs.", "Without the coupling, the conduction edge at Γ has three levels within 287 meV. With it, the second pair of levels there lies 273 meV higher than the first, and the third 300 meV higher. The closest fit to one threefold level has a split-off energy of 39 meV. That doesn't count as a value, since they may be unrelated f levels of La."]}, "run_times": {"this_property": ["r²SCAN single point, 2 runs (15 atoms): 15 s (25 k-points) and 20 s (108 k-points) on 4 vCPUs (Intel Xeon).", "r²SCAN single point with band energies (15 atoms, 25 k-points, bands at 35 k-points): 13 s on 16 vCPUs (Intel Xeon).", "r²SCAN single point with band energies (15 atoms, 25 k-points, bands at 3 k-points): 16 s on 4 vCPUs (Intel Xeon).", "r²SCAN+SOC single point with band energies (15 atoms, 25 k-points, with a search for the band edges over many further k-points): 25 s on 16 vCPUs (Intel Xeon).", "Together these used 14 vCPU-minutes."]}}